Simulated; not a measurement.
{"formula": "YZnInTe3", "space_group": "Pnma", "property": "band gap", "method": {"name": "HSE06, without phonons or spin–orbit coupling, but for the values that name the coupling", "program": "dft", "known_error": "In our tests on 150 semiconductors to which it gave 1 to 4 eV, HSE06 missed the measured gap by 0.3 eV on average, and was up to about 1 eV too narrow in ionic ones."}, "notes": ["HSE06's band edges were sought on its k-mesh, at points where the ground state's bands lie at or near their edges, and where its own levels pointed to a narrower gap. So a place that symmetry doesn't fix is usually taken from those bands, and is only rough.", "The change that spin–orbit coupling makes to the gap is from HSE06 made self-consistent with it.", "In our tests on 16 gaps under 4 eV, HSE06 with the coupling was 0.2 eV narrower than measured on average, and it can be 1 eV narrower in an ionic crystal.", "Coordinates of k are in the reciprocal axes of the conventional cell."], "values": {"band_gap_eV": 1.49, "gap_type": "indirect", "valence_top_at": "near k = (0, 0, 0.39)", "conduction_bottom_at": "zone-boundary point k = (0, 0.5, 0.5)", "least_direct_gap_eV": 1.59, "least_direct_gap_at": "near k = (0, 0, 0.33)", "band_gap_with_spin_orbit_eV": 1.38, "least_direct_gap_with_spin_orbit_eV": 1.49}, "structure": {"cell": {"a": 11.464, "b": 4.308, "c": 14.998}, "sites": [["Y", "4c", 0.0162, 0.25, 0.2458], ["Zn", "4c", 0.2376, 0.25, 0.7157], ["In", "4c", 0.2739, 0.25, 0.0056], ["Te", "4c", 0.0469, 0.25, 0.6156], ["Te", "4c", 0.264, 0.25, 0.3264], ["Te", "4c", 0.4202, 0.25, 0.6086]], "relaxed_in": "r²SCAN+rVV10", "starting_structure": "a calculated one from the Open Quantum Materials Database"}, "ground_state": {"method": "r²SCAN+rVV10", "program": "dft", "energy_above_hull_meV_per_atom": 36, "band_gap_eV": 1.2, "band_gap_with_spin_orbit_eV": 1.11, "magnetic_order": "none"}, "run_times": {"this_property": ["HSE06 single point with band energies (24 atoms, 12 k-points, bands at 6 k-points): 45 s on 32 vCPUs (AMD EPYC).", "HSE06 single point with band energies (24 atoms, 6 k-points, bands at 3 k-points): 28 s on 16 vCPUs (AMD EPYC).", "HSE06+SOC single point with band energies (24 atoms, 6 k-points, bands at 3 k-points): 2.5 min on 32 vCPUs (AMD EPYC).", "Together these used 1.9 vCPU-hours."]}}